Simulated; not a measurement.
{"material": "amorphous SiO₂/largely crystalline HfO₂ with an oxide layer of 50% Al and 50% Ba", "family": "dipole layers between amorphous silica and largely crystalline hafnia", "design": {"dopant": "Ba", "codopant": "Al", "share": 50}, "added_cations_1e14_per_cm2": {"Al": 3.63, "Ba": 3.63}, "method": "Learned potentials made this structure. NEP89 quenched the two films, and PET-MAD relaxed them, and then, with every mass set to 25 u, melted the middle of the stack at 5000 K, held it at 3200 K for 4.5 ps, cooled it to 1400 K in 9 ps and then to 100 K, and relaxed it. r²SCAN at 500 eV (PAW, Γ point, dipole correction) then relaxed it for up to 12 steps, towards 0.12 eV/Å. Atoms tagged 0 stayed where the potentials put them, and those tagged 2 moved as one body. The undoped stacks' and crystalline oxides' values were calculated beforehand in the DFT code, with the same PAW files. A threshold shift is the vacuum step of a blank, which is the same stack with a layer of HfO₂, less this stack's.", "check_against_measurements": "This method missed its check: for six elements, differences between mean shifts were 0.32 V off, where 0.25 was allowed and predicting no change gives 0.44. That supports a large change's direction, and not its size. The other quantities are unchecked. Measured with Al alone, in other stacks: +40 mV for each 10¹⁴/cm² (Suarez-Segovia et al., IEEE Electron Device Letters), and +0.12 V for 0.56 nm of its oxide (Zheng et al., IEEE Transactions on Electron Devices, 2022). No measured shift was compared for Ba.", "limits": "There is no silicon channel, gate metal or fixed charge, and the layer was put at the interface by hand. The potentials have no explicit long-range electrostatics. PET-MAD's energies favour large dipoles more than r²SCAN's do, so it probably exaggerates differences between layers. The slab's free faces can set its gap. The melt's height is fixed by an assumed volume for each oxide, which the added thickness mostly repeats.", "note": "This is one small glass. Its step scatters from glass to glass by 0.6 to 1.2 V, depending on the layer, so only the mean of many is a prediction. A state's shares are as the DFT code divides it among the atoms, and another division would give other shares.", "zero_of_the_shifts": "The blank only adds HfO₂ to HfO₂, which should shift nothing, yet its vacuum step lies 0.26 ± 0.05 V from that of the stack with no layer, for an unknown cause. So the zero of these shifts is unsure by about that much, and those from the blank were mostly more negative than the measured ones.", "threshold_shift_of_all_cells_V": {"mean": -0.695, "standard_error": 0.081, "cells": 128, "mean_from_the_stack_with_no_layer": -0.43}, "r2SCAN": {"vacuum_step_hafnia_less_silica_eV": 0.529, "slab_gap_eV": 3.627, "highest_filled_state_shares": {"O": 0.95, "Si": 0.0, "Hf": 0.02, "Ba": 0.0, "Al": 0.01}, "lowest_empty_state_shares": {"O": 0.66, "Si": 0.32, "Hf": 0.0, "Ba": 0.02, "Al": 0.0}, "threshold_shift_V": -2.079, "largest_force_left_eV_per_angstrom": 0.103, "dopants": {"Al": {"effective_coordination_number": 4.32, "oxygen_bond_angstrom": 1.798, "share_of_its_oxygens_on_Si": 0.07, "share_of_its_oxygens_on_Hf": 0.79}, "Ba": {"effective_coordination_number": 5.51, "oxygen_bond_angstrom": 2.697, "share_of_its_oxygens_on_Si": 0.5, "share_of_its_oxygens_on_Hf": 0.65}}, "Si_O_Si_bridges": 44, "oxygens_on_one_Si": 8, "O_O_bonds": 0}, "structure_from_the_learned_potentials": {"cell_angstrom": [10.5, 10.5, 29.0], "elements": "O O Si O O O O O O O Si O O O Si Si O O Si Si O O Si Si O O Si O Si Si O Si Si Si Si Si O Si Si O Si O Si O O O O O Si O O O O O O Si O O O O O O O Si O O Si O O O O O Hf O O Hf O O O O O Hf Hf Hf O Hf O O O O Hf O O O Hf O O Hf Hf O O O O O O O Hf O O O Hf Hf Hf O O O O O O O O Hf O O O Hf Hf Hf O Hf O Hf O O Hf O O O O Hf Hf Hf O O O Ba Al O O O Al O O O O O Al Al Ba Ba O Ba", "tags": "010111010010110100001001011111000111000000000101000011110111110111111000211212212211112222212211112211211212211121122121221121121222211211221221111111111111111111", "positions_angstrom": [[8.918, 8.432, 8.426], [1.034, 7.57, 13.761], [9.775, 1.052, 7.193], [7.953, 10.231, 10.077], [2.256, 5.642, 12.346], [5.781, 0.682, 11.206], [4.837, 8.443, 8.024], [10.199, 4.004, 14.177], [6.283, 1.078, 8.64], [0.777, 1.049, 6.605], [7.583, 7.963, 12.431], [5.702, 6.305, 5.596], [2.359, 0.31, 11.99], [4.959, 6.636, 10.019], [7.134, 6.383, 6.468], [3.262, 9.538, 11.537], [3.78, 4.45, 5.341], [2.109, 9.531, 5.48], [1.842, 8.138, 6.322], [5.511, 2.351, 7.994], [0.115, 9.754, 10.286], [2.535, 3.349, 7.295], [4.111, 5.93, 5.992], [8.073, 3.8, 10.495], [6.579, 3.515, 7.772], [2.644, 8.085, 11.802], [0.553, 0.9, 9.968], [4.591, 4.778, 11.754], [2.447, 7.15, 13.163], [9.098, 9.127, 9.908], [4.159, 5.885, 7.616], [8.142, 3.76, 7.494], [2.794, 3.078, 8.864], [1.63, 1.721, 12.436], [3.013, 4.436, 11.549], [8.923, 3.301, 13.407], [8.94, 2.442, 6.893], [2.239, 0.499, 6.178], [9.228, 8.556, 6.836], [8.087, 7.658, 6.066], [5.133, 6.892, 8.459], [8.111, 5.044, 6.469], [3.501, 2.99, 6.03], [4.367, 2.756, 9.063], [4.866, 2.257, 6.52], [0.342, 1.664, 11.393], [2.849, 6.98, 5.673], [6.952, 4.932, 10.697], [3.508, 9.333, 8.354], [3.264, 0.193, 7.46], [6.653, 6.576, 8.01], [2.259, 8.384, 7.891], [8.637, 8.035, 11.078], [3.651, 7.127, 14.188], [2.62, 2.993, 12.176], [5.838, 10.487, 12.664], [0.204, 7.961, 6.378], [2.533, 4.292, 9.959], [7.582, 2.299, 10.52], [6.324, 6.966, 12.154], [7.12, 9.486, 12.736], [1.254, 1.641, 13.975], [8.663, 4.085, 9.005], [6.909, 0.923, 10.107], [3.514, 9.68, 9.933], [9.072, 3.863, 11.794], [5.707, 5.812, 11.201], [1.85, 1.753, 9.341], [8.648, 1.745, 13.665], [9.102, 10.183, 6.583], [2.8, 1.732, 5.248], [9.939, 0.973, 8.812], [10.284, 7.892, 23.326], [5.012, 10.28, 20.119], [1.256, 1.647, 16.609], [6.783, 2.645, 23.328], [2.663, 4.079, 15.612], [1.536, 3.938, 23.7], [3.284, 1.169, 21.938], [4.996, 7.799, 19.129], [10.282, 9.144, 21.742], [3.284, 2.643, 23.326], [5.109, 1.255, 18.552], [10.114, 8.672, 19.491], [1.726, 7.801, 19.619], [0.886, 3.402, 15.784], [8.534, 1.499, 23.752], [3.284, 6.42, 21.94], [6.785, 6.419, 21.94], [8.532, 9.188, 23.7], [8.534, 5.307, 22.227], [8.472, 10.237, 20.029], [10.285, 6.422, 21.936], [1.533, 1.497, 23.75], [1.205, 0.993, 18.507], [5.628, 1.08, 16.512], [4.954, 2.599, 20.065], [10.435, 3.872, 19.502], [3.284, 7.894, 23.327], [5.033, 1.497, 23.752], [1.521, 10.254, 20.11], [0.472, 4.508, 17.522], [10.283, 1.171, 21.94], [3.409, 5.258, 18.165], [6.553, 5.196, 18.217], [5.034, 6.747, 23.752], [6.923, 2.258, 15.158], [6.783, 9.143, 21.744], [10.283, 3.894, 21.746], [5.604, 3.626, 15.69], [6.841, 8.849, 19.738], [8.46, 0.904, 17.857], [6.785, 7.892, 23.327], [4.924, 6.109, 16.529], [8.426, 2.402, 16.491], [5.03, 3.938, 23.701], [8.53, 3.939, 23.702], [10.302, 7.318, 17.996], [6.784, 1.17, 21.94], [1.711, 2.597, 19.619], [8.536, 6.747, 23.752], [5.034, 0.057, 22.227], [8.357, 7.675, 19.684], [1.502, 5.136, 20.014], [3.283, 3.894, 21.742], [3.35, 3.793, 19.61], [6.721, 3.871, 19.654], [1.532, 0.058, 22.225], [5.004, 5.17, 20.131], [5.033, 5.308, 22.228], [5.033, 9.188, 23.7], [8.532, 0.058, 22.227], [6.783, 3.892, 21.744], [3.239, 0.114, 18.187], [3.292, 9.092, 19.575], [1.532, 9.188, 23.698], [10.196, 10.121, 18.016], [8.612, 4.59, 20.024], [3.284, 9.142, 21.743], [10.284, 2.643, 23.328], [1.55, 6.469, 18.102], [1.533, 5.308, 22.228], [1.532, 6.747, 23.752], [9.899, 2.06, 18.823], [5.127, 8.864, 15.824], [7.491, 5.732, 15.861], [6.33, 9.943, 16.362], [7.571, 3.96, 14.015], [4.489, 9.591, 12.602], [5.794, 0.99, 13.889], [4.185, 4.271, 16.542], [7.032, 2.072, 18.786], [6.687, 10.001, 18.107], [3.987, 2.857, 17.79], [7.977, 10.352, 15.962], [8.458, 7.446, 13.646], [4.038, 7.48, 15.861], [5.033, 6.122, 18.453], [10.212, 6.165, 12.204], [3.398, 0.637, 15.308], [2.668, 7.674, 16.973], [9.811, 9.933, 14.332]]}, "structure_after_r2SCAN": {"cell_angstrom": [10.5, 10.5, 29.0], "elements": "O O Si O O O O O O O Si O O O Si Si O O Si Si O O Si Si O O Si O Si Si O Si Si Si Si Si O Si Si O Si O Si O O O O O Si O O O O O O Si O O O O O O O Si O O Si O O O O O Hf O O Hf O O O O O Hf Hf Hf O Hf O O O O Hf O O O Hf O O Hf Hf O O O O O O O Hf O O O Hf Hf Hf O O O O O O O O Hf O O O Hf Hf Hf O Hf O Hf O O Hf O O O O Hf Hf Hf O O O Ba Al O O O Al O O O O O Al Al Ba Ba O Ba", "tags": "010111010010110100001001011111000111000000000101000011110111110111111000211212212211112222212211112211211212211121122121221121121222211211221221111111111111111111", "positions_angstrom": [[8.918, 8.432, 8.426], [0.949, 7.467, 13.707], [9.775, 1.052, 7.193], [8.035, 10.276, 10.071], [2.232, 5.55, 12.335], [5.747, 0.482, 11.102], [4.837, 8.443, 8.024], [10.224, 3.901, 14.04], [6.283, 1.078, 8.64], [0.777, 1.049, 6.605], [7.624, 7.894, 12.414], [5.702, 6.305, 5.596], [2.418, 0.227, 12.039], [4.96, 6.631, 10.014], [7.134, 6.383, 6.468], [3.254, 9.428, 11.537], [3.78, 4.45, 5.341], [2.109, 9.531, 5.48], [1.842, 8.138, 6.322], [5.511, 2.351, 7.994], [0.17, 9.724, 10.224], [2.535, 3.349, 7.295], [4.111, 5.93, 5.992], [8.036, 3.772, 10.474], [6.579, 3.515, 7.772], [2.583, 7.999, 11.796], [0.588, 0.87, 9.926], [4.6, 4.752, 11.721], [2.377, 7.052, 13.152], [9.13, 9.121, 9.909], [4.159, 5.885, 7.616], [8.142, 3.76, 7.494], [2.794, 3.078, 8.864], [1.69, 1.662, 12.378], [3.03, 4.385, 11.534], [8.963, 3.17, 13.287], [8.94, 2.442, 6.893], [2.239, 0.499, 6.178], [9.228, 8.556, 6.836], [8.087, 7.658, 6.066], [5.133, 6.892, 8.459], [8.111, 5.044, 6.469], [3.501, 2.99, 6.03], [4.367, 2.756, 9.063], [4.866, 2.257, 6.52], [0.405, 1.615, 11.348], [2.849, 6.98, 5.673], [6.973, 4.953, 10.673], [3.508, 9.333, 8.354], [3.264, 0.193, 7.46], [6.653, 6.576, 8.01], [2.259, 8.384, 7.891], [8.66, 8.014, 11.044], [3.522, 7.011, 14.222], [2.707, 2.9, 12.09], [5.839, 10.33, 12.578], [0.204, 7.961, 6.378], [2.519, 4.287, 9.943], [7.412, 2.325, 10.537], [6.329, 6.941, 12.142], [7.161, 9.406, 12.7], [1.261, 1.622, 13.893], [8.663, 4.085, 9.005], [6.904, 0.888, 10.1], [3.456, 9.628, 9.931], [9.112, 3.756, 11.687], [5.71, 5.798, 11.193], [1.877, 1.726, 9.299], [8.714, 1.605, 13.499], [9.102, 10.183, 6.583], [2.8, 1.732, 5.248], [9.939, 0.973, 8.812], [10.316, 7.46, 23.047], [5.014, 9.85, 19.818], [1.24, 1.348, 16.393], [6.816, 2.212, 23.05], [2.679, 3.796, 15.402], [1.569, 3.506, 23.422], [3.316, 0.737, 21.66], [5.117, 7.383, 18.923], [10.314, 8.712, 21.464], [3.316, 2.211, 23.048], [5.153, 0.867, 18.35], [10.167, 8.325, 19.223], [1.695, 7.379, 19.517], [0.898, 3.127, 15.594], [8.566, 1.067, 23.474], [3.316, 5.988, 21.662], [6.817, 5.987, 21.662], [8.564, 8.756, 23.422], [8.566, 4.875, 21.949], [8.54, 9.839, 19.754], [10.317, 5.99, 21.658], [1.565, 1.065, 23.472], [1.257, 0.628, 18.27], [5.782, 0.815, 16.329], [4.975, 2.196, 19.82], [10.457, 3.468, 19.27], [3.316, 7.461, 23.049], [5.066, 1.065, 23.473], [1.544, 9.823, 19.795], [0.498, 4.183, 17.343], [10.315, 0.738, 21.661], [3.457, 4.889, 17.896], [6.585, 4.787, 17.948], [5.066, 6.315, 23.474], [6.986, 2.068, 15.002], [6.815, 8.711, 21.465], [10.315, 3.462, 21.467], [5.599, 3.364, 15.479], [6.887, 8.442, 19.469], [8.514, 0.546, 17.66], [6.817, 7.46, 23.049], [4.983, 5.86, 16.337], [8.494, 2.126, 16.333], [5.062, 3.506, 23.422], [8.562, 3.507, 23.424], [10.428, 6.996, 17.679], [6.816, 0.738, 21.662], [1.746, 2.213, 19.387], [8.568, 6.315, 23.474], [5.066, -0.375, 21.949], [8.414, 7.287, 19.335], [1.552, 4.743, 19.748], [3.316, 3.461, 21.464], [3.385, 3.39, 19.342], [6.764, 3.476, 19.396], [1.565, -0.375, 21.946], [5.032, 4.758, 19.853], [5.066, 4.875, 21.949], [5.065, 8.755, 23.422], [8.564, -0.374, 21.949], [6.816, 3.46, 21.466], [3.276, -0.207, 17.898], [3.312, 8.644, 19.172], [1.564, 8.756, 23.42], [10.249, 9.768, 17.72], [8.638, 4.207, 19.758], [3.316, 8.71, 21.464], [10.316, 2.211, 23.05], [1.6, 6.088, 18.008], [1.565, 4.876, 21.949], [1.565, 6.315, 23.474], [9.939, 1.667, 18.63], [5.184, 8.653, 15.608], [7.623, 5.574, 15.768], [6.426, 9.671, 16.128], [7.611, 3.819, 13.887], [4.523, 9.391, 12.537], [5.79, 0.907, 13.723], [4.197, 3.99, 16.331], [7.084, 1.669, 18.609], [6.754, 9.627, 17.86], [4.008, 2.48, 17.521], [8.062, 10.064, 15.736], [8.506, 7.318, 13.585], [4.115, 7.302, 15.841], [5.097, 5.737, 18.235], [10.191, 6.054, 12.105], [3.509, 0.674, 15.206], [2.934, 7.521, 17.204], [10.032, 9.814, 14.332]]}, "run_times": ["melt and quench of 2 cells with the learned potential PET-MAD, 64 runs (162 atoms): 2,515 to 5,271 s each on 4 vCPUs (AMD EPYC, Intel Xeon).", "r²SCAN relaxation, 128 runs (162 atoms): 84 to 915 s each on 16 vCPUs (AMD EPYC, Intel Xeon).", "HSE06 single point, 4 runs (162 atoms): 379 to 1,149 s each on 16 vCPUs (AMD EPYC, Intel Xeon)."]}